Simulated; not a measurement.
{"formula": "SiP2O7", "space_group": "Pa-3", "property": "orbital make-up of the electronic states", "method": {"name": "r²SCAN, with Löwdin's projections of the states", "program": "our DFT code", "known_error": "In our tests on 61 crystals, our DFT code and VASP agreed within 0.05 eV on a centre and 1 point on a share nine times in ten, but another choice of orbitals often changes a share by 10 to 60% of itself, and typically moves a centre by 0.1 eV, or by 0.3 for an early metal's d and 0.7 for a metal's p."}, "notes": ["Our DFT code projects the states on free atoms' orbitals, made orthogonal by Löwdin's method, and our own script averages over energy, so counts and shares are approximate.", "A shell's centre is the mean energy of the middle 80% of its filled states, over all its element's atoms, and its marks are the means around their 10% and 90% points. Its count includes its share of the bonds, so a formally empty shell has one too.", "Energies are from the valence-band top, and states are counted down to −12 eV. A shell may have gaps between its marks, so its centre is a mean and needn't be a level. Weight in a distant band can pull a mark far out, and the centre too.", "The shares of the highest filled and the lowest empty state are means over any states that are degenerate with them. Those within 0.3 eV can differ, since a flatter band nearby can outweigh that state.", "The remaining notes are on the crystal's structure and ground state.", "A real form can lie above another if it is made at high pressure or temperature. DFT can also misrank two forms, as r²SCAN puts rutile above anatase, and hcp Co above bcc.", "The gap in r²SCAN is typically 20 to 30% too narrow, by our tests."], "caution": "Some of these results are doubtful; see the notes after them.", "values": {"filled_shells": {"Si 3p": {"electrons_per_atom": 1.0, "centre_eV": -7.59, "lower_mark_eV": -9.6, "upper_mark_eV": -4.7}, "P 3p": {"electrons_per_atom": 1.1, "centre_eV": -6.26, "lower_mark_eV": -10.2, "upper_mark_eV": -2.3}, "O 2p": {"electrons_per_atom": 5.1, "centre_eV": -3.41, "lower_mark_eV": -8.6, "upper_mark_eV": -0.6}}, "shares_within_0.3_eV_of_the_valence_band_top_percent": {"O 2p": 97, "P 3p": 1, "the rest": 2}, "shares_within_0.3_eV_of_the_conduction_band_bottom_percent": {"O 2p": 5, "P 3p": 2, "Si 3p": 2, "the rest": 91}, "shares_of_the_highest_filled_state_percent": {"O 2p": 97, "P 3p": 1, "the rest": 2}, "shares_of_the_lowest_empty_state_percent": {"O 2p": 4, "the rest": 96}}, "structure": {"cell": {"a": 7.66}, "sites": [["Si", "4a", 0, 0, 0], ["P", "8c", 0.3805, 0.3805, 0.3805], ["O", "4b", 0.5, 0.5, 0.5], ["O", "24d", 0.0612, 0.6943, 0.3971]], "relaxed_in": "r²SCAN", "starting_structure": "a calculated one from the Materials Project"}, "ground_state": {"method": "r²SCAN", "program": "our DFT code", "energy_above_hull_meV_per_atom": 39, "magnetic_order": "none"}, "notes_on_the_results": {"notes": ["What a shell has below the lowest energy that is counted, as in the 2s bands of N, O and F, is left out, so its count can be short. That limit may run through a band here, so the marks and centres of P 3p may depend on it.", "The rest of the states lies in shells that aren't named, such as most elements' outer s, or in no orbital, as between the atoms. At the conduction-band bottom it is so large that the named shells are a poor description.", "The remaining notes are on the crystal's structure and ground state.", "The crystal lies 39 meV per atom above another structure of this formula, a measured one (COD 8103663) in space group P2_1/c."]}, "run_times": {"this_property": ["Our DFT code, r²SCAN single point with density of states (40 atoms, 4×4×4 k-mesh, 8×8×8 k-mesh for the density of states): 37 s on 16 vCPUs (Intel Xeon)."]}}